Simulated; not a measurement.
{"material": "Al₀.₉₃₇₅Ga₀.₀₆₂₅N/Al₀.₆₂₅Ga₀.₃₇₅N on GaN(0001)", "family": "junctions of wurtzite nitrides and oxides", "design": {"substrate": "GaN", "face": "0001", "first": "Al0.9375Ga0.0625N", "second": "Al0.625Ga0.375N"}, "junction": "Al₀.₉₃₇₅Ga₀.₀₆₂₅N/Al₀.₆₂₅Ga₀.₃₇₅N on GaN(0001)", "substrate": "GaN", "face": "0001", "method": "VASP. Each layer is strained to the substrate's lattice and relaxed in r²SCAN+rVV10. Its band edges are HSE06's, plus the shift that spin–orbit coupling gives the valence edge in r²SCAN. A superlattice of the two, relaxed in r²SCAN, lines them up. An alloy's conduction edge is the centre of its lowest unfolded valley.", "check_against_measurements": {"summary": "Against ten measured wurtzite junctions, all with GaN or ZnO as one side, changes in the barrier for holes were worse than predicting none. That comes from ScAlN on GaN, which missed a second-hand value (Jin et al., 2020, as quoted by Lonergan et al., 2026) by 0.79 eV. Our DFT code gives the same barrier within 0.01, and the cause is unchecked. Scandium was left out of these rules after that was seen. The other nine missed by 0.07 on average, where their measured barriers average only 0.11 and none is over 0.25, so they miss the bar too. Of four barriers for electrons, two came out at about half the measured value, and one at over twice it. Larger barriers are unchecked, and the gaps weren't scored.", "properties": {"barrier for electrons": {"bar": "missed, with only four measured junctions against the six needed, which were 0.18 eV off on barriers that average 0.33", "least_change_taken_as_resolved": "0.35 eV"}, "barrier for holes": {"bar": "missed, with an error in a change of 0.25 eV, or 0.09 without one junction with scandium, where predicting no change has 0.17 and the bar is half of that", "least_change_taken_as_resolved": "0.35 eV"}}, "failed": {"barrier for holes, counting one junction with scandium, which was then left out of the family": "an error in a change of 0.25 eV, against a bar of 0.09 and 0.17 for predicting no change"}}, "limits": "The atoms are at rest and the interfaces abrupt. Each layer is taken as coherent and uniform, whether or not it could be grown so. This method's gaps are mostly too small, by up to about 0.3 eV in cubic III–V compounds, 0.5 in cubic II–VI ones and 0.9 in ZnO, so it can close a narrow gap that is really open. On this polar face the layers' polarisation gives them fields. The barriers are the steps at the interfaces, without those. An alloy's small cell can split its top valence bands without any strain, which lifts its valence edge. The small cell also mixes the valleys, so the conduction edge can lie 0.3 eV above the cell's lowest level, and is then uncertain by about 0.1. The line-up is the mean over two cuts of the alloy's cell, of which the first is shown.", "definition": "A barrier is the step in energy that a carrier meets in passing from the first layer into the second, as the mean of the superlattice's two interfaces. For electrons it is the second layer's conduction edge less the first's, and for holes the first layer's valence edge less the second's.", "barriers_eV": {"HSE06": {"electrons": -0.479, "holes": -0.14}, "HSE06 with spin–orbit coupling": {"electrons": -0.479, "holes": -0.141}}, "alignment_as_calculated": "of type I, with both carriers in the second layer, though its smaller barrier is near enough to zero for the method's error to change the type", "fields_along_0001_in_the_superlattices_layers_MV_per_cm": [2.3, -2.5], "first_layer": {"material": "Al0.9375Ga0.0625N", "cell": "one special quasirandom structure of 32 atoms", "unstrained_a_by_Vegards_law_A": 3.107, "mean_strain_in_plane_percent": 2.41, "strain_along_growth_axis_percent": -1.36, "mean_tensile_stress_in_plane_GPa": 10.8, "mean_bond_lengths_A": {"Al–N": 1.912, "Ga–N": 1.963}, "band_gap_eV": {"HSE06": 4.93, "HSE06 with spin–orbit coupling": 4.93}, "HSE06_valleys_above_conduction_edge_eV": {"Γ": [0.0], "U": [1.12, 1.12, 1.12], "K": [1.41], "M": [1.65, 1.65, 1.65]}, "r2SCAN_splitting_of_top_two_valence_bands_by_strain_and_the_cells_low_symmetry_eV": 0.452, "structure_before_relaxing": {"cell_A": [[6.364, 0.0, 0.0], [-3.182, 5.511, 0.0], [0.0, 0.0, 9.824]], "symbols": ["Al", "N", "Al", "N", "Al", "N", "Al", "N", "Al", "N", "Al", "N", "Al", "N", "Al", "N", "Al", "N", "Al", "N", "Al", "N", "Al", "N", "Al", "N", "Al", "N", "Al", "N", "Ga", "N"], "positions_A": [[0.0, 1.837, 1.228], [0.0, 1.837, 3.07], [1.591, 0.919, 3.684], [1.591, 0.919, 0.614], [0.0, 1.837, 6.14], [0.0, 1.837, 7.982], [1.591, 0.919, 8.596], [1.591, 0.919, 5.526], [-1.591, 4.593, 1.228], [-1.591, 4.593, 3.07], [0.0, 3.674, 3.684], [0.0, 3.674, 0.614], [-1.591, 4.593, 6.14], [-1.591, 4.593, 7.982], [0.0, 3.674, 8.596], [0.0, 3.674, 5.526], [3.182, 1.837, 1.228], [3.182, 1.837, 3.07], [4.773, 0.919, 3.684], [4.773, 0.919, 0.614], [3.182, 1.837, 6.14], [3.182, 1.837, 7.982], [4.773, 0.919, 8.596], [4.773, 0.919, 5.526], [1.591, 4.593, 1.228], [1.591, 4.593, 3.07], [3.182, 3.674, 3.684], [3.182, 3.674, 0.614], [1.591, 4.593, 6.14], [1.591, 4.593, 7.982], [3.182, 3.674, 8.596], [3.182, 3.674, 5.526]]}, "structure_after_relaxing": {"cell_A": [[6.364, 0.0, 0.0], [-3.182, 5.511, 0.0], [0.0, 0.0, 9.831]], "symbols": ["Al", "N", "Al", "N", "Al", "N", "Al", "N", "Al", "N", "Al", "N", "Al", "N", "Al", "N", "Al", "N", "Al", "N", "Al", "N", "Al", "N", "Al", "N", "Al", "N", "Al", "N", "Ga", "N"], "positions_A": [[0.0, 1.837, 1.197], [0.0, 1.837, 3.101], [1.589, 0.92, 3.656], [1.591, 0.918, 0.647], [0.0, 1.837, 6.111], [0.0, 1.837, 8.022], [1.591, 0.919, 8.57], [1.588, 0.92, 5.556], [-1.586, 4.596, 1.208], [-1.588, 4.595, 3.11], [0.0, 3.672, 3.656], [0.0, 3.675, 0.647], [-1.589, 4.594, 6.1], [-1.556, 4.613, 8.0], [-0.0, 3.674, 8.57], [0.0, 3.671, 5.556], [3.182, 1.831, 1.208], [3.182, 1.833, 3.11], [4.775, 0.92, 3.656], [4.773, 0.918, 0.647], [3.182, 1.835, 6.1], [3.182, 1.796, 8.0], [4.773, 0.919, 8.57], [4.776, 0.92, 5.556], [1.586, 4.596, 1.208], [1.588, 4.595, 3.11], [3.182, 3.674, 3.651], [3.182, 3.674, 0.704], [1.589, 4.594, 6.1], [1.556, 4.613, 8.0], [3.182, 3.674, 8.572], [3.182, 3.674, 5.557]]}}, "second_layer": {"material": "Al0.625Ga0.375N", "cell": "one special quasirandom structure of 32 atoms", "unstrained_a_by_Vegards_law_A": 3.132, "mean_strain_in_plane_percent": 1.6, "strain_along_growth_axis_percent": -0.67, "mean_tensile_stress_in_plane_GPa": 7.4, "mean_bond_lengths_A": {"Al–N": 1.909, "Ga–N": 1.958}, "band_gap_eV": {"HSE06": 4.31, "HSE06 with spin–orbit coupling": 4.31}, "HSE06_valleys_above_conduction_edge_eV": {"Γ": [0.0], "U": [1.48, 1.5, 1.48], "K": [2.02], "M": [2.07, 2.17, 2.07]}, "r2SCAN_splitting_of_top_two_valence_bands_by_strain_and_the_cells_low_symmetry_eV": 0.2, "structure_before_relaxing": {"cell_A": [[6.364, 0.0, 0.0], [-3.182, 5.511, 0.0], [0.0, 0.0, 10.002]], "symbols": ["Al", "N", "Al", "N", "Al", "N", "Ga", "N", "Al", "N", "Ga", "N", "Ga", "N", "Al", "N", "Al", "N", "Al", "N", "Al", "N", "Ga", "N", "Al", "N", "Ga", "N", "Ga", "N", "Al", "N"], "positions_A": [[0.0, 1.837, 1.25], [0.0, 1.837, 3.126], [1.591, 0.919, 3.751], [1.591, 0.919, 0.625], [0.0, 1.837, 6.252], [0.0, 1.837, 8.127], [1.591, 0.919, 8.752], [1.591, 0.919, 5.626], [-1.591, 4.593, 1.25], [-1.591, 4.593, 3.126], [0.0, 3.674, 3.751], [0.0, 3.674, 0.625], [-1.591, 4.593, 6.252], [-1.591, 4.593, 8.127], [0.0, 3.674, 8.752], [0.0, 3.674, 5.626], [3.182, 1.837, 1.25], [3.182, 1.837, 3.126], [4.773, 0.919, 3.751], [4.773, 0.919, 0.625], [3.182, 1.837, 6.252], [3.182, 1.837, 8.127], [4.773, 0.919, 8.752], [4.773, 0.919, 5.626], [1.591, 4.593, 1.25], [1.591, 4.593, 3.126], [3.182, 3.674, 3.751], [3.182, 3.674, 0.625], [1.591, 4.593, 6.252], [1.591, 4.593, 8.127], [3.182, 3.674, 8.752], [3.182, 3.674, 5.626]]}, "structure_after_relaxing": {"cell_A": [[6.364, 0.0, 0.0], [-3.182, 5.511, 0.0], [0.0, 0.0, 10.031]], "symbols": ["Al", "N", "Al", "N", "Al", "N", "Ga", "N", "Al", "N", "Ga", "N", "Ga", "N", "Al", "N", "Al", "N", "Al", "N", "Al", "N", "Ga", "N", "Al", "N", "Ga", "N", "Ga", "N", "Al", "N"], "positions_A": [[0.0, 1.837, 1.245], [0.0, 1.796, 3.141], [1.591, 0.921, 3.728], [1.591, 0.924, 0.697], [-0.0, 1.832, 6.235], [-0.0, 1.876, 8.135], [1.591, 0.928, 8.77], [1.591, 0.957, 5.64], [-1.591, 4.59, 1.218], [-1.591, 4.634, 3.114], [-0.0, 3.675, 3.722], [0.0, 3.665, 0.653], [-1.591, 4.598, 6.261], [-1.591, 4.555, 8.224], [0.0, 3.667, 8.777], [0.0, 3.638, 5.671], [3.182, 1.837, 1.245], [3.182, 1.796, 3.141], [4.773, 0.921, 3.727], [4.773, 0.924, 0.697], [3.182, 1.832, 6.235], [3.182, 1.876, 8.135], [4.773, 0.928, 8.77], [4.773, 0.957, 5.64], [1.591, 4.59, 1.218], [1.591, 4.634, 3.114], [3.182, 3.675, 3.722], [3.182, 3.665, 0.653], [1.591, 4.598, 6.261], [1.591, 4.555, 8.224], [3.182, 3.667, 8.777], [3.182, 3.638, 5.671]]}}, "superlattice_before_relaxing": {"cell_A": [[6.364, 0.0, 0.0], [-3.182, 5.511, 0.0], [0.0, 0.0, 29.792]], "symbols": ["Al", "N", "Al", "N", "Al", "N", "Al", "N", "Al", "N", "Al", "N", "Al", "N", "Al", "N", "Al", "N", "Al", "N", "Al", "N", "Al", "N", "Al", "N", "Al", "N", "Al", "N", "Ga", "N", "Al", "N", "Al", "N", "Al", "N", "Al", "N", "Al", "N", "Al", "N", "Al", "N", "Al", "N", "Al", "N", "Al", "N", "Al", "N", "Ga", "N", "Al", "N", "Ga", "N", "Ga", "N", "Al", "N", "Al", "N", "Al", "N", "Al", "N", "Ga", "N", "Al", "N", "Ga", "N", "Ga", "N", "Al", "N", "Al", "N", "Al", "N", "Al", "N", "Ga", "N", "Al", "N", "Al", "N", "Al", "N", "Ga", "N"], "positions_A": [[0.0, 1.837, 1.197], [0.0, 1.837, 3.101], [1.589, 0.92, 3.656], [1.591, 0.918, 0.647], [0.0, 1.837, 6.111], [0.0, 1.837, 8.022], [1.591, 0.919, 8.57], [1.588, 0.92, 5.556], [-1.586, 4.596, 1.208], [-1.588, 4.595, 3.11], [0.0, 3.672, 3.656], [0.0, 3.675, 0.647], [-1.589, 4.594, 6.1], [-1.556, 4.613, 8.0], [0.0, 3.674, 8.57], [0.0, 3.671, 5.556], [3.182, 1.831, 1.208], [3.182, 1.833, 3.11], [4.775, 0.92, 3.656], [4.773, 0.918, 0.647], [3.182, 1.835, 6.1], [3.182, 1.796, 8.0], [4.773, 0.919, 8.57], [4.776, 0.92, 5.556], [1.586, 4.596, 1.208], [1.588, 4.595, 3.11], [3.182, 3.674, 3.651], [3.182, 3.674, 0.704], [1.589, 4.594, 6.1], [1.556, 4.613, 8.0], [3.182, 3.674, 8.572], [3.182, 3.674, 5.557], [0.0, 1.837, 11.028], [0.0, 1.837, 12.932], [1.589, 0.92, 13.486], [1.591, 0.918, 10.478], [-1.586, 4.596, 11.039], [-1.588, 4.595, 12.941], [0.0, 3.672, 13.486], [0.0, 3.675, 10.478], [3.182, 1.831, 11.039], [3.182, 1.833, 12.941], [4.775, 0.92, 13.486], [4.773, 0.918, 10.478], [1.586, 4.596, 11.039], [1.588, 4.595, 12.941], [3.182, 3.674, 13.481], [3.182, 3.674, 10.535], [0.0, 1.837, 15.991], [0.0, 1.796, 17.887], [1.591, 0.921, 18.473], [1.591, 0.924, 15.443], [0.0, 1.832, 20.981], [-0.0, 1.876, 22.881], [1.591, 0.928, 23.516], [1.591, 0.957, 20.386], [-1.591, 4.59, 15.964], [-1.591, 4.634, 17.86], [-0.0, 3.675, 18.468], [0.0, 3.665, 15.399], [-1.591, 4.598, 21.007], [-1.591, 4.555, 22.97], [0.0, 3.667, 23.523], [0.0, 3.638, 20.417], [3.182, 1.837, 15.991], [3.182, 1.796, 17.887], [4.773, 0.921, 18.473], [4.773, 0.924, 15.443], [3.182, 1.832, 20.981], [3.182, 1.876, 22.881], [4.773, 0.928, 23.516], [4.773, 0.957, 20.386], [1.591, 4.59, 15.964], [1.591, 4.634, 17.86], [3.182, 3.675, 18.468], [3.182, 3.665, 15.399], [1.591, 4.598, 21.007], [1.591, 4.555, 22.97], [3.182, 3.667, 23.523], [3.182, 3.638, 20.417], [0.0, 1.837, 26.021], [0.0, 1.796, 27.918], [1.591, 0.921, 28.504], [1.591, 0.924, 25.473], [-1.591, 4.59, 25.994], [-1.591, 4.634, 27.89], [-0.0, 3.675, 28.499], [0.0, 3.665, 25.43], [3.182, 1.837, 26.021], [3.182, 1.796, 27.918], [4.773, 0.921, 28.504], [4.773, 0.924, 25.473], [1.591, 4.59, 25.994], [1.591, 4.634, 27.89], [3.182, 3.675, 28.499], [3.182, 3.665, 25.43]]}, "superlattice_after_relaxing": {"cell_A": [[6.364, 0.0, 0.0], [-3.182, 5.511, 0.0], [0.0, 0.0, 29.792]], "symbols": ["Al", "N", "Al", "N", "Al", "N", "Al", "N", "Al", "N", "Al", "N", "Al", "N", "Al", "N", "Al", "N", "Al", "N", "Al", "N", "Al", "N", "Al", "N", "Al", "N", "Al", "N", "Ga", "N", "Al", "N", "Al", "N", "Al", "N", "Al", "N", "Al", "N", "Al", "N", "Al", "N", "Al", "N", "Al", "N", "Al", "N", "Al", "N", "Ga", "N", "Al", "N", "Ga", "N", "Ga", "N", "Al", "N", "Al", "N", "Al", "N", "Al", "N", "Ga", "N", "Al", "N", "Ga", "N", "Ga", "N", "Al", "N", "Al", "N", "Al", "N", "Al", "N", "Ga", "N", "Al", "N", "Al", "N", "Al", "N", "Ga", "N"], "positions_A": [[-0.0, 1.829, 1.189], [-0.0, 1.833, 3.09], [1.59, 0.919, 3.655], [1.591, 0.916, 0.616], [-0.0, 1.837, 6.117], [-0.0, 1.837, 8.025], [1.591, 0.918, 8.583], [1.589, 0.92, 5.553], [-1.591, 4.599, 1.206], [-1.591, 4.595, 3.104], [-0.0, 3.671, 3.65], [-0.0, 3.675, 0.677], [-1.588, 4.593, 6.105], [-1.555, 4.612, 8.004], [-0.0, 3.673, 8.583], [-0.0, 3.67, 5.551], [3.182, 1.83, 1.19], [3.182, 1.833, 3.094], [4.774, 0.919, 3.655], [4.773, 0.916, 0.616], [3.182, 1.833, 6.108], [3.182, 1.795, 8.006], [4.773, 0.918, 8.583], [4.775, 0.92, 5.553], [1.591, 4.599, 1.206], [1.591, 4.595, 3.104], [3.182, 3.672, 3.653], [3.182, 3.675, 0.678], [1.588, 4.593, 6.105], [1.555, 4.612, 8.004], [3.182, 3.674, 8.588], [3.182, 3.672, 5.556], [-0.0, 1.837, 11.046], [-0.0, 1.837, 12.949], [1.59, 0.92, 13.51], [1.591, 0.917, 10.488], [-1.585, 4.595, 11.06], [-1.588, 4.594, 12.96], [-0.0, 3.672, 13.517], [-0.0, 3.674, 10.489], [3.182, 1.83, 11.057], [3.182, 1.833, 12.955], [4.774, 0.92, 13.51], [4.773, 0.917, 10.488], [1.585, 4.595, 11.06], [1.588, 4.594, 12.96], [3.182, 3.672, 13.51], [3.182, 3.674, 10.548], [0.0, 1.832, 15.971], [0.0, 1.794, 17.876], [1.591, 0.923, 18.464], [1.59, 0.921, 15.406], [0.0, 1.834, 20.973], [0.0, 1.877, 22.88], [1.591, 0.929, 23.509], [1.591, 0.959, 20.382], [-1.592, 4.598, 15.961], [-1.591, 4.638, 17.859], [0.0, 3.674, 18.455], [0.0, 3.671, 15.416], [-1.591, 4.599, 20.998], [-1.591, 4.556, 22.97], [0.0, 3.668, 23.517], [0.0, 3.639, 20.413], [3.182, 1.832, 15.968], [3.182, 1.794, 17.874], [4.773, 0.923, 18.464], [4.774, 0.921, 15.406], [3.182, 1.834, 20.973], [3.182, 1.877, 22.88], [4.773, 0.929, 23.509], [4.773, 0.959, 20.382], [1.592, 4.598, 15.961], [1.591, 4.638, 17.859], [3.182, 3.673, 18.455], [3.182, 3.672, 15.412], [1.591, 4.599, 20.998], [1.591, 4.556, 22.97], [3.182, 3.668, 23.517], [3.182, 3.639, 20.413], [0.0, 1.839, 26.018], [-0.0, 1.798, 27.921], [1.591, 0.918, 28.496], [1.591, 0.925, 25.476], [-1.591, 4.589, 25.989], [-1.591, 4.63, 27.89], [0.0, 3.675, 28.505], [0.0, 3.666, 25.429], [3.182, 1.839, 26.017], [3.182, 1.798, 27.921], [4.773, 0.918, 28.496], [4.773, 0.925, 25.476], [1.591, 4.589, 25.989], [1.591, 4.63, 27.89], [3.182, 3.675, 28.504], [3.182, 3.666, 25.429]]}, "run_times": ["r²SCAN+rVV10 relaxation of a strained layer in VASP, 2 runs (32 atoms): 912 to 1,132 s each on 16 vCPUs (AMD EPYC, Intel Xeon).", "r²SCAN and HSE06 levels of a strained layer in VASP, 2 runs (32 atoms): 919 to 1,688 s each on 16 vCPUs (AMD EPYC).", "r²SCAN levels of a strained layer, without and with spin–orbit coupling, in VASP, 2 runs (32 atoms): 370 to 682 s each on 16 vCPUs (Intel Xeon).", "r²SCAN relaxation of the superlattice in VASP, 2 runs (96 atoms): 535 to 683 s each on 60 vCPUs (Intel Xeon)."]}